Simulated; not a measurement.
{"formula": "SiH2", "space_group": "P2_1/m", "property": "orbital make-up of the electronic states", "method": {"name": "r²SCAN+rVV10, with Löwdin's projections of the states", "program": "our DFT code", "known_error": "In our tests on 61 crystals, our DFT code and VASP agreed within 0.05 eV on a centre and 1 point on a share nine times in ten, but another choice of orbitals often changes a share by 10 to 60% of itself, and typically moves a centre by 0.1 eV, or by 0.3 for an early metal's d and 0.7 for a metal's p."}, "notes": ["Our DFT code projects the states on free atoms' orbitals, made orthogonal by Löwdin's method, and our own script averages over energy, so counts and shares are approximate.", "A shell's centre is the mean energy of the middle 80% of its filled states, over all its element's atoms, and its marks are the means around their 10% and 90% points. Its count includes its share of the bonds, so a formally empty shell has one too.", "Energies are from the valence-band top, and states are counted down to −12 eV, or −17 for Si 3p. A shell may have gaps between its marks, so its centre is a mean and needn't be a level. Weight in a distant band can pull a mark far out, and the centre too.", "The shares of the highest filled and the lowest empty state are means over any states that are degenerate with them. Those within 0.3 eV can differ, since a flatter band nearby can outweigh that state.", "The rest of the states lies in shells that aren't named, such as most elements' outer s, or in no orbital, as between the atoms.", "The remaining notes are on the crystal's structure and ground state.", "In a crystal of molecules, the gap in r²SCAN+rVV10 was typically 35 to 45% narrower than by G₀W₀ in our tests."], "structure": {"cell": {"a": 4.654, "b": 12.96, "c": 6.692, "beta": 97.44}, "sites": [["Si", "2e", 0.0597, 0.25, 0.4308], ["Si", "4f", 0.1869, 0.6032, 0.7085], ["Si", "4f", 0.4555, 0.6591, 1.0117], ["H", "2e", 0.1004, 0.25, 0.6554], ["H", "2e", 0.3562, 0.25, 0.3669], ["H", "4f", -0.0191, 0.5185, 0.7385], ["H", "4f", 0.2395, 0.1221, 0.9792], ["H", "4f", 0.3383, 0.6179, 0.1926], ["H", "4f", 0.391, 0.5654, 0.5712]], "relaxed_in": "r²SCAN+rVV10", "starting_structure": "a calculated one from the Materials Project"}, "values": {"filled_shells": {"Si 3p": {"electrons_per_atom": 2.7, "centre_eV": -1.83, "lower_mark_eV": -5.2, "upper_mark_eV": -0.3}, "H 1s": {"electrons_per_atom": 1.1, "centre_eV": -3.3, "lower_mark_eV": -7.4, "upper_mark_eV": -1.0}}, "shares_within_0.3_eV_of_the_valence_band_top_percent": {"Si 3p": 87, "H 1s": 11, "the rest": 2}, "shares_within_0.3_eV_of_the_conduction_band_bottom_percent": {"Si 3p": 45, "H 1s": 39, "the rest": 16}, "shares_of_the_highest_filled_state_percent": {"Si 3p": 88, "H 1s": 10, "the rest": 2}, "shares_of_the_lowest_empty_state_percent": {"Si 3p": 46, "H 1s": 39, "the rest": 15}}, "ground_state": {"method": "r²SCAN+rVV10", "program": "our DFT code", "energy_above_hull_meV_per_atom": 51, "magnetic_order": "none"}, "run_times": {"this_property": ["Our DFT code, r²SCAN+rVV10 single point with density of states (30 atoms, 72 k-points, 540-point k-mesh for the density of states): 31 s on 16 vCPUs (AMD EPYC)."]}}